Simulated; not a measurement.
{"formula": "WGe2", "space_group": "Pnma", "property": "Seebeck coefficient against doping and temperature", "of": {"carriers": "electrons"}, "method": {"name": "Boltzmann equation at a constant relaxation time, on HSE06's bands with spin–orbit coupling, as our own script fitted them to its levels and r²SCAN's", "program": "The DFT code and BoltzTraP2 26.3.1", "known_error": "In our tests on five undoped semimetals at 300 K, it had the wrong sign in two, and missed the measured coefficients by 8 to 79 μV/K, while it gave another, Fe₂VAl, a false gap of about 1 eV. In later tests with the DFT code on ScAs and WSi₂, whose bands overlap by over 1 eV, it had the right signs, and missed their small coefficients by up to 7 μV/K. Our only test on a doped crystal whose bands overlap by over 0.1 eV in r²SCAN was Cu₃SbSe₄, which is really a semiconductor, and there it missed measured coefficients by up to 370 μV/K. Our checks add no k-points between the lines that a note describes, so a value can occasionally be off by several times what they show, above all where many bands cross near an edge, as in a supercell."}, "notes": ["Each mass is that of one parabolic band with as many electrons and the same conductivity or Seebeck coefficient. Those are of the electrons alone, and count the undoped crystal's own among them.", "The values without an axis are for grains of all orientations side by side.", "While one sign of carrier conducts, the coefficient depends on how the relaxation time changes with energy, and not on its length. The second set of values has scattering in proportion to the density of states, which in doped crystals missed measurements by more, nearly always falling short, and sometimes had the wrong sign. Among undoped semimetals it had the measured sign in CoSi, NbP, NbAs, TaAs and ScAs, but on r²SCAN's bands not in Fe₂VAl.", "Doping only moves the Fermi level in the static crystal's bands, which is crude at 10²¹ per cm³. Phonon drag and polarons are left out, and whether the crystal can be so doped or so heated isn't calculated."], "caution": "Some of these results are doubtful; see the notes after them.", "structure": {"cell": {"a": 6.377, "b": 3.466, "c": 8.539}, "sites": [["W", "4c", 0.2486, 0.25, 0.1706], ["Ge", "4c", 0.0645, 0.25, 0.8685], ["Ge", "4c", 0.1337, 0.25, 0.4598]], "relaxed_in": "r²SCAN", "starting_structure": "a calculated one from the Materials Project"}, "values": {"net_doping_per_cm3": [1e+18, 1e+19, 1e+20, 1e+21], "seebeck_coefficient_microvolt_per_K": {"300 K": [4, 4, 1, -23], "600 K": [8, 7, 2, -39], "900 K": [6, 5, -1, -51]}, "seebeck_coefficient_with_scattering_by_density_of_states_microvolt_per_K": {"300 K": [-13, -13, -16, -15], "600 K": [-24, -25, -27, -23], "900 K": [-33, -33, -35, -31]}, "seebeck_coefficient_by_axis_microvolt_per_K": {"a": {"300 K": [-33, -33, -35, -19], "600 K": [-44, -44, -49, -39], "900 K": [-48, -48, -54, -56]}, "b": {"300 K": [38, 38, 37, -21], "600 K": [62, 61, 59, -31], "900 K": [73, 73, 69, -29]}, "c": {"300 K": [-6, -6, -5, -28], "600 K": [-12, -12, -12, -45], "900 K": [-24, -24, -26, -57]}}, "conductivity_over_relaxation_time_1e18_per_ohm_m_s": {"300 K": [34, 33, 33, 51], "600 K": [35, 35, 35, 53], "900 K": [38, 38, 38, 54]}, "conductivity_over_relaxation_time_by_axis_1e18_per_ohm_m_s": {"a": {"300 K": [24, 24, 27, 67], "600 K": [28, 28, 30, 68], "900 K": [33, 33, 35, 68]}, "b": {"300 K": [38, 38, 34, 31], "600 K": [40, 40, 37, 31], "900 K": [43, 43, 40, 34]}, "c": {"300 K": [38, 38, 39, 56], "600 K": [38, 38, 39, 59], "900 K": [39, 39, 40, 62]}}, "undoped_seebeck_coefficient_microvolt_per_K": {"300 K": 4, "600 K": 8, "900 K": 6}, "undoped_seebeck_coefficient_with_scattering_by_density_of_states_microvolt_per_K": {"300 K": -13, "600 K": -24, "900 K": -33}, "undoped_seebeck_coefficient_by_axis_microvolt_per_K": {"a": {"300 K": -33, "600 K": -44, "900 K": -48}, "b": {"300 K": 38, "600 K": 62, "900 K": 73}, "c": {"300 K": -6, "600 K": -12, "900 K": -24}}, "undoped_conductivity_over_relaxation_time_1e18_per_ohm_m_s": {"300 K": 34, "600 K": 35, "900 K": 38}, "undoped_conductivity_over_relaxation_time_by_axis_1e18_per_ohm_m_s": {"a": {"300 K": 24, "600 K": 28, "900 K": 33}, "b": {"300 K": 38, "600 K": 40, "900 K": 43}, "c": {"300 K": 38, "600 K": 38, "900 K": 39}}, "undoped_carriers_of_each_sign_per_cm3": {"300 K": 2.4e+20, "600 K": 2.8e+20, "900 K": 3.3e+20}, "fermi_level_above_the_conduction_band_bottom_eV": {"300 K": [0.26, 0.27, 0.29, 0.54], "600 K": [0.27, 0.27, 0.29, 0.54], "900 K": [0.28, 0.28, 0.3, 0.54]}, "conductivity_mass_in_electron_masses": {"300 K": [0.43, 0.43, 0.45, 0.55], "600 K": [0.45, 0.45, 0.47, 0.55], "900 K": [0.48, 0.48, 0.49, 0.56]}, "seebeck_mass_in_electron_masses": {"300 K": [0.64, 0.65, 0.65, 0.79], "600 K": [0.62, 0.63, 0.63, 0.76], "900 K": [0.65, 0.65, 0.66, 0.75]}, "highest_power_factor_over_relaxation_time_1e10_W_per_m_K2_s": {"300 K": 2.7, "600 K": 8.2, "900 K": 14}, "doping_at_that_power_factor_per_cm3": {"300 K": 1e+21, "600 K": 1e+21, "900 K": 1e+21}, "seebeck_coefficient_at_that_power_factor_microvolt_per_K": {"300 K": -23, "600 K": -39, "900 K": -51}, "overlap_of_these_bands_eV": 0.5}, "ground_state": {"method": "r²SCAN", "program": "dft", "energy_above_hull_meV_per_atom": 69, "magnetic_order": "none"}, "notes_on_the_results": {"notes": ["The bands are r²SCAN's, corrected by a fit to HSE06's own levels at 54 k-points. Near the edges the fit misses a point that is left out of it by about 16 meV, on average.", "The bands have an overlap of 0.50 eV, against an overlap of 0.45 eV in r²SCAN with spin–orbit coupling. A narrow gap or an overlap can change much with the method, and these results with it. HSE06 was made self-consistent on a thin k-mesh, which can widen a narrow gap by about 0.05 eV.", "Within 0.3 eV of their bottom, the conduction bands have minima at a point near k = (0.02, 0.06, 0) (2 valleys) and at a point near k = (0, 0.14, 0.17) (4 valleys, 0.20 eV higher). Here k is in the reciprocal axes of the conventional cell. Valleys with a barrier of under 15 meV between them count as one. Where two bands cross, the interpolation can make the crossing look like a valley.", "The sums count the calculated bands' states within 1.2 eV of the band edges, with BoltzTraP2's limit on the Fermi function's argument (fd._FD_XMAX) set to 60. For the second set, our script finds the mean squared velocity at each energy in bins of 0.005 meV, on up to eight randomly shifted k-meshes.", "BoltzTraP2 interpolated the bands from 1,428 k-points that symmetry leaves distinct, and misses further points near the edges by about 2 meV. The crystal's lattice planes lie up to 8.5 Å apart, so each k-point near a band edge was put on a line of 12 across the zone, at right angles to those planes. As a check, the sums were repeated with lines of half as many, and with a Fourier series that is smoother from one line to the next, and on a coarser mesh of the interpolated bands, each time with other random shifts. That changes the given tables of Seebeck coefficients and conductivities by 4% or less, with a coefficient's size taken as at least 86 μV/K and at most 500.", "If the real crystal has a gap, even HSE06 may leave it too narrow or closed, since the structure was relaxed without one, which can move the bonds that set it.", "The undoped crystal's own electrons and holes change the coefficient by 10 μV/K or more up to 10²⁰ per cm³ at 300 K, up to 10²⁰ at 600 K and up to 10²¹ at 900 K, and the second set's often at heavier doping and lower temperature too. Those values, of which some even have their sign reversed, hang on the overlap, and on giving electrons and holes the same relaxation time.", "The undoped values hang on the overlap, and the coefficient above all on the assumption that electrons and holes have the same relaxation time. At 300, 600 and 900 K the two sets disagree even in its sign, so the bands alone don't settle it.", "The highest power factor is sought among the dopings of 10¹⁷ to 10²¹ per cm³ that give the coefficient the carriers' own sign, and leave the Fermi level within 0.5 eV of the overlap. At 300, 600 and 900 K it is still rising at one of those limits. At 300, 600 and 900 K its coefficient is under 100 μV/K in size, so the carriers' own conduction of heat would leave a poor thermoelectric.", "The remaining notes are on the crystal's structure and ground state.", "Learned potentials relaxed some other structures of this formula and put them higher, and DFT didn't calculate them, so one may still be lower."]}, "run_times": {"this_property": ["r²SCAN+SOC single point with band energies, 22 runs (12 atoms, 270 k-points): from 24 s (bands at 12 k-points) to 2.3 min (bands at 88 k-points) on 16 vCPUs, summing to 24 min.", "Gaussian-process model of a hybrid's correction to the bands, 4 runs: 2 s each on 4 vCPUs (AMD EPYC), summing to 8 s.", "HSE06+SOC single point with band energies, 6 runs (12 atoms, 30 k-points, light settings): from 4.8 min (bands at 6 k-points) to 8.3 min (bands at 9 k-points) on 16 vCPUs (AMD EPYC), summing to 37 min.", "BoltzTraP2, band interpolation and Boltzmann transport, 4 runs (12 atoms, 10 bands): from 34 s to 80 s (both of those: 1,428 irreducible k-points) on 4 vCPUs (Intel Xeon), summing to 3.8 min.", "BoltzTraP2, band interpolation and search for valleys (12 atoms, 10 bands, 643 irreducible k-points): 19 s on 4 vCPUs (Intel Xeon).", "Together these used 16 vCPU-hours."]}}